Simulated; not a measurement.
{"formula": "TiRhIr2Al4", "space_group": "R-3m", "property": "relaxed structure and formation energy", "method": {"name": "r²SCAN", "program": "our DFT code", "known_error": "On alloys and other crystals with few anions or none in our tests, it missed measured formation enthalpies by 0.05 eV per atom and volumes by 1.5% on average. Its competing phases and elements may have used any of our builds. Put on one zero, their energies agreed within 0.13 meV per atom in nine of ten, but about one magnetic run in fifty ended in another state."}, "notes": ["A learned potential took the relaxation's first steps, and DFT finished it. No distortion of lower symmetry was looked for, except any that an order of spins or orbitals brings, so the crystal may be unstable against one.", "The values with spin–orbit coupling rest on a further run, with no atom moved and the spins started along c. All the others leave it out. In our tests on six compounds, our DFT code and VASP differed by 0.01 eV per atom on average in the coupling's effect on the formation energy.", "The hull is built from a list of measured and predicted phases of these elements, in the same method. Most of those were relaxed by a learned potential and then loosely by DFT, which in a few left the potential's cell as it was.", "In our tests the cohesive energies of 22 transition metals missed by 0.4 eV per atom on average, and a compound carries its elements' errors in proportion.", "The states at the Fermi level are averaged over about 0.1 eV.", "A label such as Al1 counts that element's sites, in the structure's order.", "The formation energy is relative to ω-Ti (lower in r²SCAN than its usual form), fcc Rh, fcc Ir and fcc Al.", "Our list of phases has no other structure of this formula, so none was compared.", "r²SCAN can give a metal moments that are too large, or that the real one lacks, and can choose the wrong order."], "caution": "Some of these results are doubtful; see the notes after them.", "structure": {"cell": {"a": 4.274, "c": 21.148}, "sites": [["Ti", "3a", 0, 0, 0], ["Rh", "3b", 0, 0, 0.5], ["Ir", "6c", 0, 0, 0.2522], ["Al", "6c", 0, 0, 0.1294], ["Al", "6c", 0, 0, 0.3797]], "relaxed_in": "r²SCAN", "before_relaxation": {"source": "a calculated one from the Alexandria database", "space_group": "R-3m", "cell": {"a": 4.311, "c": 21.21}, "sites": [["Ti", "3a", 0, 0, 0], ["Rh", "3b", 0, 0, 0.5], ["Ir", "6c", 0, 0, 0.2531], ["Al", "6c", 0, 0, 0.1292], ["Al", "6c", 0, 0, 0.3792]]}}, "values": {"formation_energy_eV_per_atom": -0.912, "energy_above_hull_meV_per_atom": 94, "cohesive_energy_eV_per_atom": 5.75, "band_gap_eV": 0.0, "states_at_fermi_level_per_eV_per_atom": 0.41, "unenhanced_sommerfeld_coefficient_mJ_per_K2_per_mol_of_atoms": 0.97, "density_g_per_cm3": 9.58, "volume_Å3_per_atom": 13.94, "magnetic_order": "antiferromagnetic", "kind_of_order_is_decided_in_this_method": false, "net_moment_μB_per_formula_unit": 0.0, "formation_energy_with_spin_orbit_eV_per_atom": -0.901, "band_gap_with_spin_orbit_eV": 0.0, "states_at_fermi_level_with_spin_orbit_per_eV_per_atom": 0.42, "dimensions_of_bonding": 3, "is_polar": false, "nearest_neighbours_Å": {"Rh–Al": 2.54, "Ir–Al": 2.57, "Ti–Al": 2.65}, "neighbours": {"Ti": "8 Al (6 at 2.65 and 2 at 2.74 Å) and 6 Ir at 3.01 Å", "Rh": "8 Al (2 at 2.54 and 6 at 2.59 Å) and 6 Ir at 3.06 Å", "Ir": "8 Al at 2.57 to 2.70 Å, 3 Ti at 3.01 Å and 3 Rh at 3.06 Å", "Al1": "3 Rh at 2.59 Å, 4 Ir (1 at 2.60 and 3 at 2.67 Å), 1 Ti at 2.74 Å and 6 Al (3 at 2.93 and 3 at 3.03 Å)", "Al2": "1 Rh at 2.54 Å, 4 Ir (3 at 2.57 and 1 at 2.70 Å), 3 Ti at 2.65 Å and 3 Al at 3.03 Å"}, "lowest_mixture_of_other_formulas": [{"formula": "RhIrAl2", "space_group": "Fm-3m", "share_of_atoms": 0.484, "formation_energy_eV_per_atom": -1.107, "structure_is_from": "the Materials Project"}, {"formula": "Ti8Ir7Al15", "space_group": "Imm2", "share_of_atoms": 0.469, "formation_energy_eV_per_atom": -0.896, "structure_is_by_analogy": true}, {"formula": "RhIr5Al6", "space_group": "Cmmm", "share_of_atoms": 0.047, "formation_energy_eV_per_atom": -1.061, "structure_is_from": "Alexandria"}], "energy_above_that_mixture_meV_per_atom": 94}, "notes_on_the_results": {"notes": ["The magnetic order is undecided, since the lowest states are too close to rank with confidence.", "In its magnetic order, a distortion strains the crystal by up to 1.2% and shifts atoms by up to 0.02 Å, which is averaged out in the structure that is given."]}, "run_times": {"relaxation_and_ground_state": ["The learned potential PET-MAD, first guess at the structure, which DFT may not use (8 atoms): 12 s on 4 vCPUs (AMD EPYC).", "Our DFT code, r²SCAN single point, 4 runs (8 atoms): from 10 s (500 k-points, light settings) to 15 s (512 k-points, spin-polarised, light settings) on 4 vCPUs (Intel Xeon), summing to 50 s.", "Our DFT code, r²SCAN single point, 10 runs (spin-polarised): from 5 s (8 atoms, 1,024 k-points, light settings) to 51 s (16 atoms, 432 k-points) on 16 vCPUs, summing to 3.8 min.", "Our DFT code, r²SCAN relaxation, 5 runs (spin-polarised): from 24 s (16 atoms, 200 k-points, 6 steps) to 96 s (16 atoms, 432 k-points, 7 steps) on 16 vCPUs, summing to 4.0 min.", "Our DFT code, r²SCAN single point with band energies (16 atoms, 432 k-points, bands at 311 k-points, spin-polarised): 59 s on 16 vCPUs (Intel Xeon).", "Our DFT code, r²SCAN single point with density of states (16 atoms, 80 k-points, 640-point k-mesh for the density of states, spin-polarised): 17 s on 16 vCPUs (Intel Xeon).", "Our DFT code, r²SCAN+SOC single point with density of states (16 atoms, 80 k-points, 640-point k-mesh for the density of states): 51 s on 16 vCPUs (AMD EPYC).", "Together these used 2.7 vCPU-hours."]}}